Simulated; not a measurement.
{"material": "amorphous SiO₂/largely crystalline HfO₂ with an oxide layer of Mg", "family": "dipole layers between amorphous silica and largely crystalline hafnia", "design": {"dopant": "Mg", "codopant": null, "share": 50}, "added_cations_1e14_per_cm2": {"Mg": 7.26}, "method": "Learned potentials made this structure. NEP89 quenched the two films, and PET-MAD relaxed them, and then, with every mass set to 25 u, melted the middle of the stack at 5000 K, held it at 3200 K for 4.5 ps, cooled it to 1400 K in 9 ps and then to 100 K, and relaxed it. r²SCAN at 500 eV (PAW, Γ point, dipole correction) then relaxed it for up to 12 steps, towards 0.12 eV/Å. Atoms tagged 0 stayed where the potentials put them, and those tagged 2 moved as one body. A threshold shift is the vacuum step of a blank, which is the same stack with a layer of HfO₂, less this stack's.", "check_against_measurements": "This method missed its check: for six elements, differences between mean shifts were 0.32 V off, where 0.25 was allowed and predicting no change gives 0.44. That supports a large change's direction, and not its size. The other quantities are unchecked.", "limits": "There is no silicon channel, gate metal or fixed charge, and the layer was put at the interface by hand. The potentials have no explicit long-range electrostatics. PET-MAD's energies favour large dipoles more than r²SCAN's do, so it probably exaggerates differences between layers. The slab's free faces can set its gap.", "note": "This is one small glass. Its step scatters by about 0.8 V from glass to glass, so only the mean of many is a prediction. A state's shares are as the DFT code divides it among the atoms, and another division would give other shares.", "caution": "Some of these results are doubtful; see the notes after them.", "zero_of_the_shifts": "The blank only adds HfO₂ to HfO₂, which should shift nothing, yet its vacuum step lies 0.26 ± 0.05 V from that of the stack with no layer, for an unknown cause. So the zero of these shifts is unsure by about that much, and those from the blank were mostly more negative than the measured ones.", "threshold_shift_of_all_cells_V": {"mean": -0.404, "standard_error": 0.085, "cells": 128, "mean_from_the_stack_with_no_layer": -0.139}, "r2SCAN": {"vacuum_step_hafnia_less_silica_eV": -1.142, "slab_gap_eV": 3.93, "highest_filled_state_shares": {"O": 0.95, "Si": 0.02, "Hf": 0.0, "Mg": 0.02}, "lowest_empty_state_shares": {"O": 0.42, "Si": 0.0, "Hf": 0.58, "Mg": 0.0}, "threshold_shift_V": -0.148, "largest_force_left_eV_per_angstrom": 0.08, "dopants": {"Mg": {"effective_coordination_number": 4.14, "oxygen_bond_angstrom": 2.017, "share_of_its_oxygens_on_Si": 0.58, "share_of_its_oxygens_on_Hf": 0.54}}, "Si_O_Si_bridges": 41, "oxygens_on_one_Si": 14, "O_O_bonds": 0}, "structure_from_the_learned_potentials": {"cell_angstrom": [10.5, 10.5, 28.0], "elements": "O Si O Si O O O Si Si Si Si O O O O O O O Si O O O O O O O O Si Si O O O Si Si Si Si O O O O O Si O Si Si O O Si O O O Si Si Si O O Si O O O O O O O O O O Si Si O O Si O O O Hf Hf O O O O Hf Hf O O Hf O O O Hf Hf O Hf O O O O O O Hf Hf Hf O Hf Hf O O O O O O O O O Hf Hf Hf O O O O Hf Hf O O O Hf O O Hf O Hf Hf O Hf O O O O Hf O O O O Mg Mg O Mg O Mg Mg O O O O Mg O O Mg Mg", "tags": "0001110010001000011100110010001011000011000011100001111111001111101111101221112211222212211111211122221112111111111222212222221111212121221222221111111111111111", "positions_angstrom": [[5.39, 8.342, 5.772], [2.246, 3.444, 5.856], [2.34, 6.485, 7.84], [3.78, 8.378, 10.985], [8.612, 4.515, 10.798], [0.375, 1.018, 14.81], [1.194, 2.421, 5.138], [0.856, 8.887, 6.354], [7.233, 4.527, 9.965], [4.861, 2.137, 6.47], [2.404, 6.354, 6.211], [0.125, 1.775, 7.463], [6.987, 0.321, 14.682], [1.341, 10.381, 5.917], [5.27, 7.155, 8.088], [6.27, 3.005, 6.482], [5.158, 4.375, 8.331], [3.903, 3.264, 10.432], [3.483, 0.538, 12.734], [1.021, 8.997, 12.005], [3.773, 2.955, 5.563], [7.704, 4.504, 8.366], [0.11, 3.717, 14.98], [2.511, 4.429, 12.0], [3.962, 6.274, 5.842], [1.108, 8.76, 7.952], [2.794, 8.076, 9.764], [6.443, 4.4, 7.335], [5.823, 9.786, 6.386], [7.312, 9.922, 5.797], [7.224, 1.601, 12.242], [1.628, 7.661, 5.616], [10.407, 8.33, 11.101], [7.507, 1.595, 10.682], [0.986, 2.712, 8.443], [5.941, 8.342, 8.943], [6.418, 5.698, 6.343], [5.719, 9.681, 8.014], [3.703, 9.826, 11.697], [10.139, 8.438, 14.397], [4.353, 1.982, 8.022], [0.433, 1.247, 5.96], [5.031, 0.62, 5.912], [8.786, 10.09, 6.349], [9.108, 7.42, 13.598], [5.285, 8.408, 10.384], [3.764, 7.058, 11.99], [1.553, 7.498, 8.853], [9.752, 8.802, 6.086], [9.444, 0.815, 5.498], [1.853, 4.984, 5.521], [2.181, 2.991, 11.223], [9.834, 3.486, 10.474], [6.454, 1.489, 13.687], [9.693, 9.481, 10.183], [7.645, 7.599, 14.227], [0.529, 2.302, 15.688], [2.563, 1.729, 12.182], [0.121, 3.906, 9.09], [8.699, 10.322, 7.965], [7.553, 8.223, 9.124], [6.069, 5.288, 10.663], [8.994, 2.086, 10.278], [0.421, 7.173, 9.967], [1.724, 2.183, 9.792], [2.088, 3.343, 7.455], [7.285, 0.13, 10.101], [8.351, 9.627, 9.359], [4.841, 3.01, 9.182], [6.467, 2.752, 9.897], [10.46, 5.965, 16.682], [5.295, 6.881, 6.486], [4.895, 1.104, 13.311], [7.731, 0.48, 22.858], [7.403, 9.23, 21.044], [3.965, 6.01, 18.73], [5.842, 4.228, 15.646], [0.973, 7.54, 19.272], [10.172, 0.485, 22.807], [4.874, 9.237, 20.848], [5.206, 5.609, 17.291], [2.016, 2.241, 18.291], [1.04, 3.98, 21.333], [2.48, 3.979, 22.86], [4.921, 7.485, 22.806], [8.877, 5.73, 22.433], [7.435, 2.144, 17.762], [7.731, 3.98, 22.862], [2.154, 2.23, 21.045], [9.152, 2.337, 18.783], [3.491, 9.858, 15.765], [4.501, 8.356, 14.688], [7.322, 5.671, 18.31], [5.782, 0.507, 19.202], [2.481, 0.479, 22.859], [1.977, 5.952, 14.558], [8.838, 0.483, 19.324], [2.18, 8.568, 16.378], [7.403, 2.232, 21.046], [3.625, 5.73, 22.434], [3.626, 9.229, 22.433], [6.29, 3.982, 21.334], [8.831, 7.002, 18.703], [0.1, 5.719, 18.668], [1.857, 9.239, 18.367], [2.153, 9.23, 21.045], [3.594, 3.268, 18.765], [3.697, 8.077, 18.562], [9.652, 5.883, 13.747], [0.83, 3.755, 19.176], [1.258, 0.514, 19.262], [6.253, 4.146, 19.259], [2.966, 0.366, 17.484], [5.107, 2.69, 16.625], [5.448, 2.44, 18.558], [1.04, 0.48, 21.334], [8.877, 2.231, 22.435], [10.172, 3.986, 22.803], [10.126, 2.238, 20.849], [2.256, 5.614, 17.912], [7.732, 7.48, 22.859], [1.041, 7.481, 21.331], [8.876, 9.23, 22.434], [2.481, 7.479, 22.857], [10.125, 9.24, 20.848], [10.124, 5.739, 20.848], [9.084, 9.098, 18.861], [7.442, 9.288, 17.731], [8.881, 4.43, 18.718], [3.657, 6.724, 13.976], [2.153, 5.729, 21.045], [5.527, 9.142, 18.532], [6.29, 7.48, 21.333], [7.536, 5.077, 16.362], [6.29, 0.48, 21.333], [10.493, 9.189, 17.509], [7.404, 5.73, 21.047], [10.172, 7.486, 22.804], [5.34, 9.82, 16.606], [3.626, 2.23, 22.435], [4.876, 2.236, 20.851], [4.921, 3.984, 22.806], [4.922, 0.482, 22.805], [4.874, 5.739, 20.85], [9.227, 5.048, 15.416], [6.427, 8.885, 14.848], [0.42, 3.359, 11.667], [0.373, 7.818, 16.036], [2.692, 10.422, 14.018], [1.638, 4.875, 16.144], [0.665, 9.972, 13.682], [2.003, 2.835, 16.33], [9.196, 7.705, 11.98], [10.351, 2.08, 17.213], [6.159, 7.294, 19.198], [0.786, 4.784, 13.246], [6.635, 2.945, 14.346], [4.834, 5.237, 14.249], [4.268, 5.1, 11.359], [7.084, 0.539, 16.672]]}, "structure_after_r2SCAN": {"cell_angstrom": [10.5, 10.5, 28.0], "elements": "O Si O Si O O O Si Si Si Si O O O O O O O Si O O O O O O O O Si Si O O O Si Si Si Si O O O O O Si O Si Si O O Si O O O Si Si Si O O Si O O O O O O O O O O Si Si O O Si O O O Hf Hf O O O O Hf Hf O O Hf O O O Hf Hf O Hf O O O O O O Hf Hf Hf O Hf Hf O O O O O O O O O Hf Hf Hf O O O O Hf Hf O O O Hf O O Hf O Hf Hf O Hf O O O O Hf O O O O Mg Mg O Mg O Mg Mg O O O O Mg O O Mg Mg", "tags": "0001110010001000011100110010001011000011000011100001111111001111101111101221112211222212211111211122221112111111111222212222221111212121221222221111111111111111", "positions_angstrom": [[5.39, 8.342, 5.772], [2.246, 3.444, 5.856], [2.34, 6.485, 7.84], [3.769, 8.303, 10.973], [8.62, 4.46, 10.799], [0.107, 0.734, 14.598], [1.194, 2.421, 5.138], [0.856, 8.887, 6.354], [7.245, 4.495, 9.968], [4.861, 2.137, 6.47], [2.404, 6.354, 6.211], [0.125, 1.775, 7.463], [6.96, 0.058, 14.569], [1.341, 10.381, 5.917], [5.27, 7.155, 8.088], [6.27, 3.005, 6.482], [5.158, 4.375, 8.331], [3.916, 3.227, 10.447], [3.429, 0.452, 12.724], [0.992, 8.729, 11.991], [3.773, 2.955, 5.563], [7.704, 4.504, 8.366], [0.021, 3.418, 14.828], [2.482, 4.369, 12.02], [3.962, 6.274, 5.842], [1.108, 8.76, 7.952], [2.777, 8.087, 9.747], [6.443, 4.4, 7.335], [5.823, 9.786, 6.386], [7.312, 9.922, 5.797], [7.199, 1.464, 12.194], [1.628, 7.661, 5.616], [10.356, 8.153, 11.051], [7.497, 1.534, 10.642], [0.986, 2.712, 8.443], [5.941, 8.342, 8.943], [6.418, 5.698, 6.343], [5.719, 9.681, 8.014], [3.642, 9.744, 11.684], [10.014, 8.122, 14.288], [4.353, 1.982, 8.022], [0.433, 1.247, 5.96], [5.031, 0.62, 5.912], [8.786, 10.09, 6.349], [8.976, 7.152, 13.458], [5.282, 8.375, 10.388], [3.714, 6.949, 11.921], [1.553, 7.498, 8.853], [9.752, 8.802, 6.086], [9.444, 0.815, 5.498], [1.853, 4.984, 5.521], [2.184, 2.941, 11.214], [9.826, 3.43, 10.451], [6.447, 1.286, 13.64], [9.682, 9.386, 10.201], [7.484, 7.343, 13.99], [0.363, 1.969, 15.514], [2.569, 1.676, 12.162], [0.121, 3.906, 9.09], [8.699, 10.322, 7.965], [7.553, 8.19, 9.087], [6.084, 5.229, 10.693], [8.983, 2.036, 10.25], [0.398, 7.068, 9.89], [1.739, 2.166, 9.771], [2.088, 3.343, 7.455], [7.284, 0.074, 10.057], [8.365, 9.579, 9.34], [4.842, 3.008, 9.18], [6.472, 2.717, 9.878], [10.293, 5.52, 16.537], [5.295, 6.881, 6.486], [4.866, 0.956, 13.3], [7.571, 0.019, 22.667], [7.243, 8.769, 20.854], [3.816, 5.581, 18.572], [5.644, 3.975, 15.477], [0.82, 7.119, 19.084], [10.012, 0.024, 22.616], [4.714, 8.775, 20.658], [4.994, 5.242, 17.083], [1.872, 1.8, 18.13], [0.881, 3.519, 21.143], [2.32, 3.518, 22.669], [4.761, 7.024, 22.616], [8.717, 5.269, 22.243], [7.272, 1.739, 17.586], [7.571, 3.519, 22.672], [1.994, 1.769, 20.855], [8.997, 1.902, 18.614], [3.446, 9.618, 15.636], [4.383, 8.127, 14.486], [7.181, 5.24, 18.175], [5.671, 0.06, 19.016], [2.321, 0.018, 22.669], [1.77, 5.81, 14.562], [8.703, 0.011, 19.025], [2.139, 8.275, 16.134], [7.243, 1.77, 20.856], [3.466, 5.268, 22.244], [3.466, 8.768, 22.243], [6.131, 3.52, 21.144], [8.686, 6.548, 18.578], [-0.05, 5.276, 18.498], [1.744, 8.796, 18.151], [1.993, 8.769, 20.854], [3.439, 2.836, 18.586], [3.57, 7.648, 18.352], [9.508, 5.614, 13.633], [0.683, 3.313, 18.998], [1.088, 0.045, 19.059], [6.057, 3.704, 19.055], [2.928, -0.001, 17.403], [4.933, 2.413, 16.411], [5.287, 1.995, 18.325], [0.88, 0.019, 21.144], [8.717, 1.77, 22.244], [10.012, 3.524, 22.613], [9.966, 1.776, 20.659], [2.105, 5.204, 17.75], [7.572, 7.019, 22.668], [0.881, 7.019, 21.141], [8.716, 8.769, 22.243], [2.321, 7.018, 22.667], [9.965, 8.778, 20.657], [9.964, 5.278, 20.658], [9.036, 8.607, 18.64], [7.344, 8.753, 17.564], [8.716, 3.982, 18.563], [3.469, 6.518, 13.867], [1.993, 5.268, 20.854], [5.428, 8.702, 18.345], [6.13, 7.019, 21.143], [7.359, 4.75, 16.218], [6.13, 0.018, 21.142], [10.419, 8.678, 17.262], [7.244, 5.268, 20.857], [10.012, 7.024, 22.614], [5.295, 9.478, 16.442], [3.466, 1.768, 22.245], [4.716, 1.775, 20.66], [4.761, 3.523, 22.616], [4.762, 0.021, 22.615], [4.714, 5.278, 20.659], [9.034, 4.669, 15.244], [6.308, 8.631, 14.644], [0.412, 3.268, 11.632], [0.444, 7.254, 15.728], [2.599, 10.336, 13.982], [1.501, 4.468, 16.008], [0.56, 9.668, 13.638], [1.856, 2.41, 16.165], [9.131, 7.468, 11.85], [10.175, 1.721, 17.02], [5.991, 6.828, 19.027], [0.671, 4.608, 13.186], [6.658, 2.739, 14.289], [4.656, 5.001, 13.997], [4.352, 4.962, 11.514], [7.138, 0.055, 16.585]]}, "notes_on_the_results": {"known_limit": "The melt's height was fixed by an assumed volume for each oxide, mostly near its crystal's, so the added thickness largely repeats that input, and says little about which volumes suit a glass. Also, the blank's own HfO₂ opens about two Si–O–Si bridges a cell, and leaves about four more oxygens on one Si, so a gain in bridges against the blank needn't mean that a layer makes any. "}, "run_times": ["melt and quench of 2 cells with the learned potential PET-MAD, 64 runs (160 atoms): 1,959 to 4,689 s each on 4 vCPUs (AMD EPYC, Intel Xeon).", "r²SCAN relaxation, 128 runs (160 atoms): 95 to 532 s each on 16 vCPUs (AMD EPYC, Intel Xeon).", "HSE06 single point, 4 runs (160 atoms): 400 to 609 s each on 16 vCPUs (AMD EPYC, Intel Xeon)."]}